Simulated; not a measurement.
{"formula": "Na2ZnSiTe4", "space_group": "I-42m", "property": "electric field gradients and quadrupole couplings", "method": {"name": "r²SCAN+rVV10", "program": "dft", "known_error": "In our tests on 74 crystals, 83 quadrupole couplings of various elements lay typically 10% from the measured ones, and within 25% four times in five, though small ones can be far off."}, "notes": ["The gradients are for atoms at rest. Vzz is the tensor's principal value of largest size. A coupling is the size of eQVzz/h, for the isotope's tabulated quadrupole moment Q (Stone, IAEA, INDC(NDS)-0833, 2021).", "Spin–orbit coupling is left out, which can move the gradients at and beside Te. In our tests it moved some heavy elements' by next to nothing, and Bi's in Bi₂Se₃ by over half.", "The remaining notes are on the crystal's structure and ground state.", "Without spin–orbit coupling, a narrow gap in r²SCAN+rVV10 of a compound of Sb, Te, Hg or Tl can be too wide as well as too narrow."], "structure": {"cell": {"a": 8.121, "c": 6.765}, "sites": [["Na", "4c", 0, 0.5, 0], ["Zn", "2a", 0, 0, 0], ["Si", "2b", 0, 0, 0.5], ["Te", "8i", 0.1725, 0.1725, 0.2662]], "relaxed_in": "r²SCAN+rVV10", "starting_structure": "a calculated one, made by putting other elements into a structure from the Materials Project or the Crystallography Open Database and relaxing it with the learned potential PET-OMat"}, "values": {"sites": {"Na": {"Vzz_1e21_V_per_m2": 0.34, "asymmetry": 0.7, "Vzz_axis": "along c (towards a neighbouring Na)", "isotope": "23Na", "quadrupole_coupling_size_MHz": 0.851, "highest_NQR_line_MHz": 0.459}, "Zn": {"Vzz_1e21_V_per_m2": -0.86, "asymmetry": 0.0, "isotope": "67Zn", "quadrupole_coupling_size_MHz": 2.52, "highest_NQR_line_MHz": 0.757}, "Si": {"Vzz_1e21_V_per_m2": -0.153, "asymmetry": 0.0}, "Te": {"Vzz_1e21_V_per_m2": 42.1, "asymmetry": 0.57}}}, "ground_state": {"method": "r²SCAN+rVV10", "program": "dft", "energy_above_hull_meV_per_atom": 29, "magnetic_order": "none"}, "run_times": {"this_property": ["r²SCAN+rVV10 single point with electric field gradients (8 atoms, 192 k-points): 34 s on 4 vCPUs (Intel Xeon)."]}}